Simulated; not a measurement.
{"formula": "MnCu7", "space_group": "Fm-3m", "property": "barrier to an atom's migration", "of": {"atom": "Cu", "mechanism": "interstitial", "path": "the easiest"}, "method": {"name": "r²SCAN in a supercell, on paths from nudged elastic bands in the learned potential PET-OMat", "program": "The DFT code, with UPET 0.3.1 and ASE 3.30 for the paths", "known_error": "For self-interstitials in our tests, plain r²SCAN was within 0.06 eV of the measured barrier in four pure metals, and 0.8 eV above it in platinum."}, "notes": ["The barrier is the least energy, above the lowest form of one isolated interstitial, at which the hops that were found join into an endless path. The energy to make the interstitial, its binding to other defects, and zero-point motion are left out.", "The supercell has 64 atoms and repeats every 10.3 Å, with the crystal's lattice held. The interstitial is neutral, since the crystal is a metal.", "Each energy has its own size correction, for the strain between the defect and its periodic copies, which the potential finds in a cell of 256 atoms.", "PET-OMat takes no spins as input, and learned mostly from parallel ones.", "An element's sites are numbered in the order in which the structure lists them.", "Fixed settings of the search for hops, unless a run says otherwise: BFGS relaxes the defect's forms to 0.015 eV/Å or for 150 steps, whichever comes first. A band starts with 5 to 9 images between its ends, and has springs of 1 eV/Å² and the improved tangent. FIRE moves it to 0.3 eV/Å or for 25 steps, and then, with its top image climbing and looser limits for the others, to 0.04 eV/Å or for 80 steps. A band that passes a resting place is split there. A top image that hasn't settled is then moved on its own, by BFGS. A hop is given up if its ends relax to other places, if over 0.12 eV/Å is left on its top image, or if an atom jumps over 2.2 Å between images. In a larger cell BFGS relaxes each form and saddle to 0.01 eV/Å or for 110 steps, with a saddle kept from moving along its band. Any band still running 120 minutes into the search is stopped, and so is any relaxation at 180 minutes.", "Fixed settings of DFT's correction of a hop: it takes up to 10 quasi-Newton steps, which start from the potential's force constants and move no atom over 0.2 Å. They end once the next is predicted to change the energy by under 0.02 eV, or 0.06 after the last that is allowed, and that change is added. A saddle whose first forces reach 0.15 eV/Å (rms) is also tested by a step off it, if any step is left.", "The remaining notes are on the crystal's structure and ground state.", "r²SCAN can give a metal moments that are too large, or that the real one lacks, and can choose the wrong order."], "caution": "Some of these results are doubtful; see the notes after them.", "values": {"barrier_eV": 0.09, "path_crosses_the_crystal": "in all three directions", "hops_calculated_in_DFT": [{"between": "form A and form A", "atoms_move_by_Å": [1.06, 1.06, 1.06], "saddle_above_the_lowest_form_eV": 0.09}], "neighbours_of_the_atom_that_moves_farthest": {"at_the_limiting_saddle": "5 Cu at 2.16 to 2.32 Å, 1 more Cu at 2.57 Å and 2 Mn at 2.58 Å", "nearest_other_atom_there": "Cu at 2.60 Å", "nearest_Cu_when_it_is_on_its_lattice_site": "10 at 2.56 Å"}, "size_correction_in_the_barrier_eV": 0.01, "by_the_learned_potential_alone": {"barrier_eV": 0.12, "energies_along_the_limiting_hop_without_size_correction_eV": [0.0, 0.03, 0.09, 0.11, 0.08, 0.03, 0.0], "limiting_hop_bows_by_Å": 0.0}}, "structure": {"cell": {"a": 7.248}, "sites": [["Mn", "4a", 0, 0, 0], ["Cu", "4b", 0.5, 0.5, 0.5], ["Cu", "24d", 0, 0.25, 0.25]], "relaxed_in": "r²SCAN", "starting_structure": "an ordered model of a disordered alloy, made by putting other elements into a structure from the Materials Project or the Crystallography Open Database and relaxing it with the learned potential PET-OMat"}, "ground_state": {"method": "r²SCAN", "program": "dft", "energy_above_hull_meV_per_atom": 37, "magnetic_order": "antiferromagnetic"}, "notes_on_the_results": {"notes": ["The potential's own values, the hops' lengths, the neighbours at the saddle and the size corrections come from structures that the learned potential PET-OMat relaxed and DFT didn't. The potential was trained on PBE.", "As the potential relaxes it, without DFT, the interstitial can rest in several forms. Form A is a pair of Cu atoms 2.13 Å apart, in place of one on a site of Cu2. Form B, which is 0.24 eV higher, is a pair of Cu atoms 2.10 Å apart, in place of one on a site of Cu1.", "For the interstitial and the saddle, DFT's energy is that of a structure which the potential relaxed and DFT didn't, since DFT's forces on it were already small.", "The supercell's net moment is 0.0 μB with the interstitial at rest, and 0.0 at the saddle. Each was started from one pattern of spins, and other states of the spins or orbitals, which weren't searched, could shift the barrier.", "On the potential's interstitial and saddle, r²SCAN found forces of 0.03 eV/Å (rms), so small that the energy to be gained by relaxing was only estimated.", "In the supercell the potential has 0.11 eV for the saddle that limits its own easiest path, and on the same structures, with no atom moved, a second potential, MACE-MPA-0, has 0.08 eV.", "The search follows a limited number of forms and hops, and can miss a lower path. Of 3 candidate hops, 2 were followed to a saddle, and 1 of those proved to be several hops in a row.", "The remaining notes are on the crystal's structure and ground state.", "In its magnetic order, a distortion strains the crystal by up to 0.5%, which is averaged out in the structure that is given."]}, "run_times": {"this_property": ["The learned potential PET-OMat, relaxations and nudged elastic bands for an interstitial's hops (65 atoms, at least 2 paths, minima and saddles relaxed again with 257 atoms): 2.4 min on 16 vCPUs (Intel Xeon).", "The learned potential PET-OMat, finite-difference Hessian to precondition DFT's steps, 2 runs (65 atoms): 42 to 44 s each on 4 vCPUs (AMD EPYC).", "r²SCAN single point, 2 runs (65 atoms, 4×4×4 k-mesh, spin-polarised): 4.3 to 6.2 min each on 16 vCPUs (AMD EPYC).", "Together these used 3.5 vCPU-hours."]}}